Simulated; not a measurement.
{"formula": "AgHgPS4", "space_group": "Pc", "property": "spin–orbit splittings at the band edges", "method": {"name": "r²SCAN with spin–orbit coupling", "program": "dft", "known_error": "In our tests on 11 semiconductors with no atom heavier than tellurium, r²SCAN's split-off energies were typically 5% under the measured ones (in Carrier and Wei, arXiv:cond-mat/0403409), while its gaps are usually too narrow, and its spin splittings have had only one test against measurement (Sakano et al., arXiv:1205.3005)."}, "notes": ["The bands, and so the gap, were made self-consistent with spin–orbit coupling, with no atom moved.", "Coordinates of k are in the reciprocal axes of the conventional cell.", "The remaining notes are on the crystal's structure and ground state.", "r²SCAN puts Cu's and Ag's filled d levels too high, so such a compound's gap is typically 0.6 to 1.1 eV too narrow, and can close."], "values": {"r²SCAN_gap_without_the_coupling_eV": 1.85, "r²SCAN_gap_with_the_coupling_eV": 1.85, "valence_top_at": "near k = (0, 0.48, 0)", "conduction_bottom_at": "Γ", "valence_spin_splitting_meV": 7, "valence_spin_splitting_coefficient_α_eV_Å": 0.17, "conduction_spin_splitting_meV": 0, "conduction_spin_splitting_coefficient_α_eV_Å": "under 0.05"}, "measured": ["Measured: band gap 2.63 eV (optical band gap)."], "structure": {"cell": {"a": 6.32, "b": 6.486, "c": 9.835, "beta": 129.13}, "sites": [["Ag", "2a", 0, 0.1379, 0], ["Hg", "2a", 0.2457, 0.3156, 0.745], ["P", "2a", 0.49, 0.1839, 0.4963], ["S", "2a", 0.1302, 0.3091, 0.2832], ["S", "2a", 0.4294, 0.1193, 0.0261], ["S", "2a", 0.6225, 0.3478, 0.7172], ["S", "2a", 0.7762, 0.2148, 0.4602]], "relaxed_in": "r²SCAN", "starting_structure": "a calculated one from the Open Quantum Materials Database"}, "ground_state": {"method": "r²SCAN", "program": "dft", "energy_above_hull_meV_per_atom": 0, "magnetic_order": "none"}, "notes_on_the_results": {"notes": ["Without the coupling, neither edge is a threefold level that lies clear of the other bands, so no split-off energy is given.", "Spins at the valence edge: the band's two branches lie 6.7 meV apart. The edge lies 0.020 Å⁻¹ from the zone-boundary point k = (0, 0.5, 0), where time reversal makes them meet, and 1.6 meV higher than the band there. Near that point they part by 2αk, with a linear coefficient α of 0.17 eV Å along [0 1 0], 0.06 along [1 0 −3], and next to nothing at right angles to both. The spins mix Rashba's pattern with Dresselhaus's. Their component along any one axis makes up at most 87% of their squared length, with each direction of k weighted by its splitting squared. Rashba's pattern makes up 66% of the spins' squared length, with the same weights.", "Spins at the conduction edge: the band's two branches lie within 1 meV of each other. Near Γ they have no splitting that is linear in k, or one with a coefficient under 0.05 eV Å. The fit gives about 0.007, which is too small to be resolved here."]}, "run_times": {"this_property": ["r²SCAN+SOC single point with band energies (14 atoms, 36 k-points, with a search for the band edges over many further k-points): 68 s on 16 vCPUs (AMD EPYC)."]}}